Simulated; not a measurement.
{"formula": "Ba4Au3Si20", "space_group": "Pm-3n", "property": "surface energy and work function", "of": {"face": "(1 0 0)", "terminations": ["Ba3Au2Si4, with 2 Si at 1.22 Å beneath it as cut", "2 Si, with 4 Si at 0.70 Å beneath it as cut"]}, "method": {"name": "r²SCAN on a slab", "program": "dft", "known_error": "In our r²SCAN tests, work functions were 0.2 eV too low on average and up to 0.7 (37 faces of 16 crystals), and five elements' mean surface energies within 21% of measurement; compounds' are untested."}, "notes": ["The surface stress is rough: in our test on one face of a metal, it went from 0.8 to 1.9 N/m with the mesh and the thickness.", "The cut breaks 27.4 Ba–Si (3.33 to 4.04 Å), 5.5 Si–Si (2.40 to 2.45 Å), 3.7 Ba–Au (3.70 Å) and 1.8 Au–Si (2.47 Å) bonds per nm², for the two new faces together.", "The slab's two sides differ, so its energy and stress are their means, and any pair of numbers is in the order of the terminations.", "The slab is bare and stoichiometric. A learned potential (PET-OMat) chose its cut and starting positions, from which r²SCAN relaxed it, with its middle held. A reconstruction may have been missed, and no other thickness was tried.", "The values leave out spin–orbit coupling."], "structure": {"cell": {"a": 10.456}, "sites": [["Ba", "2a", 0, 0, 0], ["Ba", "6c", 0.25, 0, 0.5], ["Au", "6d", 0.25, 0.5, 0], ["Si", "16i", 0.1837, 0.1837, 0.1837], ["Si", "24k", 0, 0.1172, 0.3049]], "relaxed_in": "r²SCAN", "starting_structure": "a calculated one from the Materials Project", "slab": {"atoms": 54, "thickness_A": 10.5, "surface_cell": {"a": 10.46, "b": 10.46, "gamma": 90.0}}}, "values": {"mean_surface_energy_J_per_m2": 1.03, "work_function_eV": [3.25, 4.6], "mean_tensile_surface_stress_averaged_over_directions_N_per_m": -0.3, "outer_atoms_move_out_from_slab_middle_A": [{"Ba": {"least": -0.34, "greatest": 0.21}, "Au": -0.11, "Si": -0.03}, {"Si": -0.56}]}, "ground_state": {"method": "r²SCAN", "program": "dft", "energy_above_hull_meV_per_atom": 0, "magnetic_order": "none"}, "notes_on_the_results": {"notes": ["Another cut of this face gives 1.11 J/m², as the mean of its two sides."]}, "run_times": {"this_property": ["The learned potential PET-OMat, first guess at the structure, which DFT may not use (54 atoms): 8 s on 4 vCPUs (Intel Xeon).", "The learned potential PET-OMat, screening and relaxations of candidate slabs, 4 runs: from 2.0 min (at most 112 atoms, 1 face) to 3.9 min (at most 200 atoms, 3 faces) on 16 vCPUs (AMD EPYC), summing to 12 min.", "r²SCAN relaxation in a fixed cell, 5 runs (cell with vacuum): from 72 s (54 atoms, 16 k-points, 5 steps) to 3.4 min (108 atoms, 12 k-points, 8 steps) on 16 vCPUs (AMD EPYC), summing to 11 min.", "r²SCAN single point, 7 runs: from 72 s (54 atoms, 176 k-points) to 3.2 min (108 atoms, 24 k-points, cell with vacuum) on 16 vCPUs (AMD EPYC), summing to 13 min.", "r²SCAN single point (54 atoms, 252 k-points): 5.3 min on 4 vCPUs (Intel Xeon Platinum 8124M).", "Together these used 10 vCPU-hours.", "These runs were for 5 cuts of its faces together."]}}